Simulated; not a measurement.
{"formula": "Hf4C3N", "space_group": "R-3m", "property": "surface energy and work function", "of": {"face": "(1 0 -1 1)", "terminations": ["half a plane of Hf, with N at 0.35 Å beneath it as cut", "half a plane of Hf, with C at 0.36 Å, Hf at 0.71 Å, C at 1.06 Å, Hf at 1.41 Å and C at 1.76 Å beneath it as cut"]}, "method": {"name": "r²SCAN on a slab", "program": "dft", "known_error": "In our r²SCAN tests, work functions were 0.2 eV too low on average and up to 0.7 (37 faces of 16 crystals), and five elements' mean surface energies within 21% of measurement; compounds' are untested."}, "notes": ["The surface stress is rough: in our test on one face of a metal, it went from 0.8 to 1.9 N/m with the mesh and the thickness.", "The cut leaves half of one plane on each side, and a face that ends in a whole plane can have very different values.", "The cut breaks 40.1 Hf–Hf (3.24 to 3.32 Å), 22.9 Hf–C (2.26 to 2.35 Å) and 8.6 Hf–N (2.33 Å) bonds per nm², for the two new faces together.", "The slab's two sides differ, so its energy and stress are their means, and any pair of numbers is in the order of the terminations.", "The slab is bare and stoichiometric. A learned potential (PET-OMat) chose its cut and starting positions, from which r²SCAN relaxed it, with its middle held. A reconstruction may have been missed, and no other thickness was tried.", "The values leave out spin–orbit coupling."], "values": {"mean_surface_energy_J_per_m2": 3.99, "work_function_eV": [3.83, 3.96], "mean_tensile_surface_stress_averaged_over_directions_N_per_m": -1.4, "outer_atoms_move_out_from_slab_middle_A": [{"Hf": -0.19}, {"Hf": -0.19}]}, "structure": {"cell": {"a": 3.266, "c": 31.946}, "sites": [["Hf", "6c", 0, 0, 0.1238], ["Hf", "6c", 0, 0, 0.3745], ["C", "3a", 0, 0, 0], ["C", "6c", 0, 0, 0.2482], ["N", "3b", 0, 0, 0.5]], "relaxed_in": "r²SCAN", "starting_structure": "a calculated one from the Materials Project", "slab": {"atoms": 64, "thickness_A": 11.3, "surface_cell": {"a": 6.53, "b": 10.81, "gamma": 98.7}}}, "ground_state": {"method": "r²SCAN", "program": "dft", "energy_above_hull_meV_per_atom": 8, "magnetic_order": "none"}, "notes_on_the_results": {"notes": ["Another cut of this face gives 4.2 J/m², as the mean of its two sides.", "Another cut of this face gives 4.02 J/m²."]}, "run_times": {"this_property": ["The learned potential PET-OMat, first guess at the structure, which DFT may not use (8 atoms): 20 s on 4 vCPUs (Intel Xeon).", "The learned potential PET-OMat, screening and relaxations of candidate slabs, 3 runs (at most 112 atoms): from 27 s (1 face) to 3.2 min (14 faces) on 16 vCPUs (AMD EPYC), summing to 4.7 min.", "r²SCAN relaxation in a fixed cell (40 atoms, 36 k-points, cell with vacuum, 6 steps): 39 s on 16 vCPUs (AMD EPYC).", "r²SCAN single point, 2 runs: 39 s (40 atoms, 85 k-points, cell with vacuum) and 76 s (8 atoms, 2,465 k-points) on 16 vCPUs.", "r²SCAN relaxation in a fixed cell, 4 runs (cell with vacuum): from 23 s (16 atoms, 84 k-points, 5 steps) to 9.9 min (64 atoms, 24 k-points, 6 steps) on 16 vCPUs, summing to 14 min.", "r²SCAN single point, 6 runs: from 35 s (16 atoms, 170 k-points, cell with vacuum) to 9.1 min (64 atoms, 45 k-points, cell with vacuum) on 16 vCPUs (Intel Xeon), summing to 17 min.", "r²SCAN single point (8 atoms, 1,955 k-points): 2.7 min on 4 vCPUs (Intel Xeon).", "Together these used 11 vCPU-hours.", "These runs were for 5 cuts of its faces together."]}}